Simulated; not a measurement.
{"formula": "RbKPt2O4", "space_group": "Amm2", "property": "refractive index and optical absorption", "method": {"name": "r²SCAN by independent particles, moved to HSE06's gap, without excitons, local fields, phonons or spin–orbit coupling", "program": "dft", "known_error": "We have no test on magnets, and in our tests on 54 other crystals with direct gaps over 1.2 eV, it missed the refractive index measured below the gap by 3% on average."}, "notes": ["Spin–orbit coupling, which is left out, may change the gap and this spectrum.", "The onsets share the error of HSE06's gap. In our one test on a magnet of a 4d or 5d metal HSE06's gap was about 2 eV wider than the measured one, and in 44 magnetic insulators of 3d metals it missed by 0.7 eV on average.", "The remaining notes are on the crystal's structure and ground state.", "The magnetic orders were compared without spin–orbit coupling, which is strong on Pt, and can change which is lowest.", "r²SCAN can choose the wrong magnetic order, or give one to a crystal that really has none."], "caution": "Some of these results are doubtful; see the notes after them.", "values": {"refractive_index_at_long_wavelengths": 2.65, "electronic_permittivity": 8.34, "refractive_index_at_589_nm": 1.27, "refractive_index_at_589_nm_by_polarisation": {"along a": 0.04, "along b": 1.71, "along c": 2.05}, "birefringence_at_long_wavelengths": 2.567, "birefringence_at_589_nm": 2.008, "abbe_number": null, "onset_of_direct_absorption_at_1_per_μm_eV": 1.35, "onset_above_band_gap_eV": 0.01, "onset_of_direct_absorption_at_10_per_μm_eV": 1.42, "direct_absorption_at_589_nm_per_μm": null, "efficiency_of_an_ideal_solar_cell_0.5_μm_thick_by_direct_absorption_percent": 32.7}, "structure": {"cell": {"a": 6.048, "b": 4.659, "c": 11.768}, "sites": [["Rb", "2a", 0, 0, 0], ["K", "2b", 0.5, 0, 0.3967], ["Pt", "2a", 0, 0, 0.7], ["Pt", "2b", 0.5, 0, 0.6946], ["O", "4c", 0.2481, 0, 0.59], ["O", "4c", 0.2582, 0, 0.8041]], "relaxed_in": "r²SCAN", "starting_structure": "a calculated one from the Open Quantum Materials Database"}, "ground_state": {"method": "r²SCAN", "program": "dft", "energy_above_hull_meV_per_atom": 33, "magnetic_order": "antiferromagnetic"}, "notes_on_the_results": {"notes": ["Every transition is moved up by 0.89 eV, which makes the least direct gap 1.35 eV, as in HSE06. That is also its band gap, to within 0.02 eV.", "The transition across r²SCAN's least direct gap is forbidden or nearly so: its Kane energy 2|p|²/m is under 0.01 eV. No transition at that point up to 3.0 eV higher has a mean Kane energy of 1 eV. But absorption is strong just above that gap, so the transition across the least direct gap doesn't describe the edge.", "Some polarisation reaches 1 per μm at 1.35 eV, and at 1.46 eV all of them do, a spread of 0.11 eV. By axis, it is first reached at 1.35 eV along a, 1.46 eV along b and 1.36 eV along c.", "Up to 8 eV, the mean ε₂, smoothed by 0.1 eV, has 6 peaks, of which the lowest in energy and the most prominent are 34 at 1.5 eV, 1.0 at 4.6 eV, 1.7 at 5.1 eV and 6.0 at 7.1 eV.", "Light of 589 nm lies above the direct gap, so the index there is the real part of a complex one, which we haven't tested and which can change fast with the wavelength. The mean index doesn't rise from 656 nm to 486, where it is 1.62 and 1.29, so it has no Abbe number.", "The mean indices, the absorption, its onsets and the efficiency are from n and k averaged over the three principal polarisations, whose permittivities are the eigenvalues of the complex tensor. The electronic permittivity is the mean of those eigenvalues in the static limit, and so needn't be the mean index squared. At 589 nm the three polarisations have indices of 0.04, 1.71 and 2.05, and coefficients 4πk/λ of 83, 0.17 and 1.3 per μm. Where the polarisations differ much, a real film or powder can be far from their mean, depending on its grains' size and orientation. For the first polarisation, ε₁ is negative, and a flat face would reflect nearly all of the light, so the coefficient says how fast light dies away inside the crystal, and not how much of a beam is absorbed. No mean absorption is given at that wavelength, since at least one polarisation both absorbs and has a negative ε₁, with a reflectance of over 90%, so its coefficient is no fair measure of its absorption. Strong transitions at lower photon energies push at least one polarisation's ε₁ near or below zero there. Local fields and those transitions' lifetimes would move and weaken that resonance, so the values at this wavelength are only rough.", "Sunlight (AM1.5G) offers 35.0 mA/cm² above the band gap of 1.34 eV, of which a film 500 nm thick on a mirror, with no reflection at its front, absorbs 34.0. With only the radiative loss of a perfect absorber with that gap, a film's efficiency would be 32.7%. That is as uncertain as the absorption near the edge.", "At photon energies where a polarisation has a negative ε₁ and an ε₂ under 0.05, it reflects light and hardly absorbs it, so its k counts as zero in the absorption, the onsets and the efficiency. Part of the solar current comes from photon energies at which a polarisation has a negative ε₁, and a flat face would reflect over 90% of its light. Leaving those k out would lower the efficiency from 32.7 to 27.5%.", "The shift exceeds the gap that it corrects, so the strength of the absorption near the edge is uncertain. Where that absorption is strong, the index is uncertain too, even at long wavelengths. In a magnet one shift for all transitions is crude, and those within an ion's own shell, which colour many such crystals, are missing. If p, d or f levels of Pt form a band edge, spin–orbit coupling mixes them, which can brighten a weak or forbidden transition, though not one that parity forbids, and can shrink the spread between polarisations.", "HSE06 can hold up moments and open a false gap in a compound of a 4d or 5d metal that is really a metal, as many ruthenates and molybdates are.", "The remaining notes are on the crystal's structure and ground state.", "A non-collinear magnetic order, of which none was calculated, is likely to be lower.", "Without a U, the gap in r²SCAN of a compound with moments on an open d shell can be several times too narrow."]}, "run_times": {"this_property": ["HSE06 single point with band energies (16 atoms, 36 k-points, bands at 10 k-points, spin-polarised): 3.6 min on 16 vCPUs (AMD EPYC).", "r²SCAN single point with independent-particle optics (16 atoms, 144 k-points, 162 bands, k·p interpolation between the k-points, spin-polarised): 2.6 min on 16 vCPUs (AMD EPYC).", "r²SCAN single point with independent-particle optics (16 atoms, 144 k-points, 1 k-point for the optics, 40 empty bands, spin-polarised): 69 s on 16 vCPUs (AMD EPYC).", "Together these used 2.0 vCPU-hours."]}}